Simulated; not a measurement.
{"formula": "Zr5Mo", "space_group": "C2/m", "property": "surface energy and work function", "of": {"face": "(2 0 -1)", "terminations": ["Zr, with Zr at 0.34 Å and Zr at 0.68 Å beneath it as cut", "Zr, with Mo at 0.11 Å beneath it as cut"]}, "method": {"name": "r²SCAN on a slab", "program": "dft", "known_error": "In our r²SCAN tests, work functions were 0.2 eV too low on average and up to 0.7 (37 faces of 16 crystals), and five elements' mean surface energies within 21% of measurement; compounds' are untested."}, "notes": ["The surface stress is rough: in our test on one face of a metal, it went from 0.8 to 1.9 N/m with the mesh and the thickness.", "The cut breaks 27.2 Zr–Zr (3.17 to 3.49 Å) and 7.8 Zr–Mo (2.79 Å) bonds per nm², for the two new faces together.", "The slab's two sides differ, so its energy and stress are their means, and any pair of numbers is in the order of the terminations.", "The slab is bare and stoichiometric. A learned potential (PET-OMat) chose its cut and starting positions, from which r²SCAN relaxed it, with its middle held. A reconstruction may have been missed, and no other thickness was tried."], "structure": {"cell": {"a": 11.1, "b": 3.413, "c": 7.367, "beta": 110.17}, "sites": [["Zr", "2a", 0, 0, 0], ["Zr", "4i", 0.3347, 0, 0.1917], ["Zr", "4i", 0.3548, 0, 0.6424], ["Mo", "2c", 0, 0, 0.5]], "relaxed_in": "r²SCAN", "starting_structure": "a calculated one from the Alexandria database", "slab": {"atoms": 18, "thickness_A": 15.3, "surface_cell": {"a": 3.41, "b": 7.73, "gamma": 77.2}}}, "values": {"mean_surface_energy_J_per_m2": 1.81, "work_function_eV": [4.01, 4.0], "mean_tensile_surface_stress_averaged_over_directions_N_per_m": 1.1, "outer_atoms_move_out_from_slab_middle_A": [{"Zr": -0.07}, {"Zr": 0.06}]}, "ground_state": {"method": "r²SCAN", "program": "dft", "energy_above_hull_meV_per_atom": 59, "magnetic_order": "none"}, "notes_on_the_results": {"notes": ["Another cut of this face gives 1.76 J/m²."]}, "run_times": {"this_property": ["The learned potential PET-OMat, first guess at the structure, which DFT may not use (6 atoms): 10 s on 4 vCPUs (AMD EPYC).", "The learned potential PET-OMat, screening and relaxations of candidate slabs, 3 runs (at most 112 atoms): from 31 s (1 face) to 3.3 min (14 faces) on 16 vCPUs (AMD EPYC), summing to 4.6 min.", "r²SCAN relaxation in a fixed cell, 2 runs (cell with vacuum): 28 s (18 atoms, 55 k-points, 5 steps) and 42 s (24 atoms, 44 k-points, 6 steps) on 16 vCPUs.", "r²SCAN single point, 2 runs (cell with vacuum): 47 s (18 atoms, 128 k-points) and 59 s (24 atoms, 80 k-points) on 16 vCPUs (Intel Xeon).", "r²SCAN single point (6 atoms, 1,664 k-points): 1.9 min on 4 vCPUs (AMD EPYC 7R13).", "r²SCAN single point (12 atoms, 800 k-points): 3 s on one H100 GPU.", "r²SCAN relaxation in a fixed cell, 3 runs (cell with vacuum): from 33 s (12 atoms, 121 k-points, 6 steps) to 72 s (18 atoms, 55 k-points, 6 steps) on 16 vCPUs, summing to 2.8 min.", "r²SCAN single point, 6 runs: from 16 s (6 atoms, 1,456 k-points) to 63 s (12 atoms, 832 k-points) on 16 vCPUs, summing to 3.6 min.", "Together these used 3.8 vCPU-hours and 3 s of an H100.", "These runs were for 5 cuts of its faces together."]}}